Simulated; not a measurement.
{"formula": "Ra2CrPaO6", "space_group": "Fm-3m", "property": "electric field gradients and quadrupole couplings", "method": {"name": "r²SCAN+U (U = 1 eV on Cr)", "program": "dft", "known_error": "In our tests on 74 crystals, none a known magnet or with a U, 83 quadrupole couplings lay typically 10% from the measured ones, but small ones can be far off, and in four salts with nearly degenerate d orbitals Fe's Mössbauer splittings were mostly 1.6 to 3 times too large."}, "notes": ["The gradients are for atoms at rest. Vzz is the tensor's principal value of largest size. A coupling is the size of eQVzz/h, for the isotope's tabulated quadrupole moment Q (Stone, IAEA, INDC(NDS)-0833, 2021).", "Spin–orbit coupling is left out, which can move the gradients at and beside Pa. In our tests it moved some heavy elements' by next to nothing, and Bi's in Bi₂Se₃ by over half.", "We haven't compared a gradient at Ra with measurement, so the known error doesn't cover it.", "The gradients are those of the magnetic state, whose order, uneven filling of the orbitals or slight distortion can give a site a gradient or an asymmetry that the structure's symmetry forbids. Where it makes a site's atoms differ, the largest is given. An NQR line leaves out the hyperfine field of that order, which would split it.", "The remaining notes are on the crystal's structure and ground state.", "Nearly all the compounds of Ra from which the hull is built are copies of like elements' compounds, so a missing competing phase is likelier than usual.", "Few compounds of Pa have been made, so a missing competing phase is likelier than usual.", "In our tests on oxides, the gap in r²SCAN with a U missed measured ones by 0.5 eV on average, and was about as often too wide as too narrow.", "r²SCAN+U can choose the wrong magnetic order, or give one to a crystal that really has none."], "values": {"sites": {"Ra": {"Vzz_1e21_V_per_m2": 0.008, "asymmetry": 0.0}, "Cr": {"Vzz_1e21_V_per_m2": 0.0}, "Pa": {"Vzz_1e21_V_per_m2": null}, "O": {"Vzz_1e21_V_per_m2": 2.7, "asymmetry": 0.01, "Vzz_axis": "along ⟨100⟩ (along its bonds to Cr and Pa)", "isotope": "17O", "quadrupole_coupling_size_MHz": 1.67, "highest_NQR_line_MHz": 0.502}}}, "structure": {"cell": {"a": 8.456}, "sites": [["Ra", "8c", 0.25, 0.25, 0.25], ["Cr", "4a", 0, 0, 0], ["Pa", "4b", 0.5, 0.5, 0.5], ["O", "24e", 0.2417, 0, 0]], "relaxed_in": "r²SCAN+U (U = 1 eV on Cr)", "starting_structure": "a guess, made by putting other elements into another crystal's structure, with its cell estimated from like compounds, by learned potentials and a fit to DFT's volumes"}, "ground_state": {"method": "r²SCAN+U", "program": "dft", "energy_above_hull_meV_per_atom": 0, "magnetic_order": "antiferromagnetic"}, "notes_on_the_results": {"notes": ["In 10²¹ V/m², Vzz comes out as −0.04 (asymmetry 0.00) at Pa. That isn't given as a value, since the f shell may be partly filled, and this calculation can't be relied on for which of its orbitals are filled.", "Among the atoms of O, Vzz lies along 3 different directions.", "By Löwdin's projections, O's p orbital along the axis of Vzz holds 1.57 electrons, and the two across it 1.66 each on average. These counts move charge from anions to cations, so they compare only between sites with like neighbours, and to about 0.03 electron. In our tests an imbalance of under 0.2 electron followed the gradient poorly."]}, "run_times": {"this_property": ["r²SCAN+U single point with electric field gradients (20 atoms, 216 k-points, spin-polarised): 29 s on 16 vCPUs (Intel Xeon).", "r²SCAN+U single point (20 atoms, 216 k-points, spin-polarised): 11 s on 16 vCPUs (AMD EPYC).", "Together these used 11 vCPU-minutes."]}}